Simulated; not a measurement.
{"formula": "CaLa3Bi2", "space_group": "P-4m2", "property": "relaxed structure and formation energy", "method": {"name": "r²SCAN+rVV10", "program": "our DFT code", "known_error": "On compounds with a large volume per atom in our tests, it missed measured formation enthalpies by 0.06 eV per atom and volumes by 1.7% on average. Its competing phases and elements may have used any of our builds. Put on one zero, their energies agreed within 0.13 meV per atom in nine of ten, but about one magnetic run in fifty ended in another state."}, "notes": ["A learned potential took the relaxation's first steps, and DFT finished it. No distortion of lower symmetry was looked for, except any that an order of spins or orbitals brings, so the crystal may be unstable against one.", "The values with spin–orbit coupling rest on a further run, with no atom moved and the spins started along c. All the others leave it out. In our tests on six compounds, our DFT code and VASP differed by 0.01 eV per atom on average in the coupling's effect on the formation energy.", "The hull is built from a list of measured and predicted phases of these elements, in the same method. Most of those were relaxed by a learned potential and then loosely by DFT, which in a few left the potential's cell as it was.", "Without spin–orbit coupling, which lowers free atoms of Tl, Pb, Bi and Po, the cohesive energy is too high.", "The states at the Fermi level are averaged over about 0.1 eV.", "A label such as La1 counts that element's sites, in the structure's order.", "The formation energy is relative to fcc Ca, double hcp La and rhombohedral Bi.", "Our list of phases has no other structure of this formula, so none was compared."], "caution": "Some of these results are doubtful; see the notes after them.", "structure": {"cell": {"a": 4.722, "c": 9.175}, "sites": [["Ca", "1a", 0, 0, 0], ["La", "1b", 0.5, 0.5, 0], ["La", "2g", 0, 0.5, 0.3556], ["Bi", "2g", 0, 0.5, 0.7242]], "relaxed_in": "r²SCAN+rVV10", "before_relaxation": {"source": "a calculated one from the Alexandria database", "space_group": "P-4m2", "cell": {"a": 4.76, "c": 9.196}, "sites": [["Ca", "1a", 0, 0, 0], ["La", "1b", 0.5, 0.5, 0], ["La", "2g", 0, 0.5, 0.3531], ["Bi", "2g", 0, 0.5, 0.7206]]}}, "values": {"formation_energy_eV_per_atom": -0.849, "energy_above_hull_meV_per_atom": 83, "cohesive_energy_eV_per_atom": 4.18, "band_gap_eV": 0.0, "states_at_fermi_level_per_eV_per_atom": 0.52, "unenhanced_sommerfeld_coefficient_mJ_per_K2_per_mol_of_atoms": 1.23, "density_g_per_cm3": 7.1, "volume_Å3_per_atom": 34.09, "magnetic_order": "antiferromagnetic", "kind_of_order_is_decided_in_this_method": true, "net_moment_μB_per_formula_unit": 0.0, "formation_energy_with_spin_orbit_eV_per_atom": -0.831, "band_gap_with_spin_orbit_eV": 0.0, "states_at_fermi_level_with_spin_orbit_per_eV_per_atom": 0.54, "dimensions_of_bonding": 3, "is_polar": false, "nearest_neighbours_Å": {"Ca–La": 3.34, "La–Bi": 3.38}, "neighbours": {"Ca": "8 La (4 at 3.34 and 4 at 4.03 Å) and 4 Bi at 3.46 Å [distorted cuboctahedron]", "La1": "4 Ca at 3.34 Å, 4 Bi at 3.46 Å and 4 La at 4.03 Å [distorted cuboctahedron]", "La2": "5 Bi (1 at 3.38 and 4 at 3.42 Å), 2 Ca at 4.03 Å and 6 La (2 at 4.03 and 4 at 4.26 Å)", "Bi": "7 La (1 at 3.38, 4 at 3.42 and 2 at 3.46 Å) and 2 Ca at 3.46 Å"}, "lowest_mixture_of_other_formulas": [{"formula": "La2Bi", "space_group": "I4/mmm", "share_of_atoms": 0.75, "formation_energy_eV_per_atom": -0.93, "structure_is_from": "the Materials Project"}, {"formula": "Ca2Bi", "space_group": "I4/mmm", "share_of_atoms": 0.25, "formation_energy_eV_per_atom": -0.938, "structure_is_from": "the Materials Project"}], "energy_above_that_mixture_meV_per_atom": 83}, "notes_on_the_results": {"notes": ["Only some starts reach its moments, and DFT often gives such a metal moments that the real one lacks, so this one's may not be real."]}, "run_times": {"relaxation_and_ground_state": ["The learned potential PET-MAD, first guess at the structure, which DFT may not use (6 atoms): 12 s on 4 vCPUs (AMD EPYC).", "Our DFT code, r²SCAN+rVV10 single point, 8 runs (6 atoms): from 10 s (192 k-points, light settings) to 1.7 min (432 k-points, spin-polarised) on 4 vCPUs (Intel Xeon), summing to 6.3 min.", "Our DFT code, r²SCAN+rVV10 single point, 6 runs (spin-polarised): from 12 s (12 atoms, 98 k-points, light settings) to 24 s (12 atoms, 96 k-points, light settings) on 16 vCPUs, summing to 1.9 min.", "Our DFT code, r²SCAN+rVV10 relaxation (6 atoms, 192 k-points, spin-polarised, 5 steps): 37 s on 16 vCPUs (AMD EPYC).", "Our DFT code, r²SCAN+rVV10 relaxation (6 atoms, 192 k-points, 4 steps): 36 s on 4 vCPUs (Intel Xeon).", "Our DFT code, r²SCAN+rVV10 single point with band energies (12 atoms, 256 k-points, bands at 70 k-points, spin-polarised): 48 s on 16 vCPUs (AMD EPYC).", "Our DFT code, r²SCAN+rVV10 single point with density of states (12 atoms, 50 k-points, 400-point k-mesh for the density of states, spin-polarised): 89 s on 16 vCPUs (Intel Xeon).", "Our DFT code, r²SCAN+rVV10+SOC single point with density of states (12 atoms, 50 k-points, 400-point k-mesh for the density of states): 64 s on 16 vCPUs (AMD EPYC).", "Together these used 2.0 vCPU-hours."]}}